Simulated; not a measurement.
{"film": "PtSi", "face": "PtSi(011)", "precursor": "Pt(acac)2", "co_reactants": ["SiHCl3", "H2"], "abbreviations": {"Hacac": "acetylacetone (enol), C5H8O2", "acac": "acetylacetonate, C5H7O2"}, "about": "A calculated cycle of thermal atomic layer deposition (ALD), in growth on one face of the film itself, so it says nothing of nucleation on another material. Its values are calculated, and use a measurement only where they say so. The precursor and the process may never have been tried, and volatility wasn't calculated. * marks an adsorbed species, (g) a gas and (s) a solid. Formulas show which atoms are joined, and no multiple bonds.", "caveat": "In rev-vdW-DF2's tests of this slab with Cl, CO and an adatom, a finer k-mesh than the energies' moved an energy of adsorption by up to 0.02 eV (1.4%), and more held layers by 0.11 eV (9.7%), where the percentages are of those energies' mean size.", "series": ["Thermal ALD on PtSi(011) with SiHCl3 and then H2, in which the metal's precursor changes", "Thermal ALD on PtSi(011) from Pt(acac)2, in which the co-reactant changes", "Thermal ALD from Pt(acac)2 and SiHCl3 and then H2, in which the film or its face changes"], "conditions": "Pt(acac)2 at 10 Pa for 2 s, then SiHCl3 at 100 Pa for 10 s, then H2 at 100 Pa for 10 s, each followed by 5 s in vacuum.", "method": {"slab": "The slab was cut from the crystal at rev-vdW-DF2's lattice (a = 5.657, b = 3.626, c = 5.967 Å), and is 8.2 Å thick, with its lowest 50% of atoms held and Si outermost. In rev-vdW-DF2 it had the lowest surface energy of 37 endings of 9 low-index faces that aren't polar, each in its smallest cell, at chemical potentials midway between those of the film's equilibria with its two neighbouring solids.", "dft": "Plane-wave PAW DFT in our DFT code. Each adsorbed fragment and each step was calculated alone on a slab about 11 to 14 Å wide. Learned potentials proposed poses and paths, and rev-vdW-DF2 gave the structures and the adsorbates' harmonic vibrations. r²SCAN+rVV10, optB88-vdW and RPBE are single points on those. optB88-vdW is close kin to rev-vdW-DF2, so their agreement shows little. RPBE has no dispersion, and can leave a molecule unbound on those structures, which acts as a false barrier to its landing, so its kinetics means little for bulky precursors.", "network": "The steps were listed by rule: the loss of each ligand, the scissions of small fragments, chosen transfers of H and of ligands, and the ways to volatile products. A step outside that list may be faster. A metal complex or silane that any of our cycles doses is taken only in the pose in which it lands, even where a step makes it on the face. Some have a form that is lower by 0.2 to about 2 eV, so such a step can be far too slow. A larger ligand breaks down only by the one or two routes that a rough search with the learned potential PET-MAD found easiest, and takes H in one order. That choice matters: for one Ru precursor, adding other cycles' carbon fragments cut the growth 7 to 600 times, and the precursor's own deposition thousands of times.", "rates": "Harmonic transition-state theory, on the adsorbates' own modes less a saddle's lowest, with those under 50 cm⁻¹ raised to that, and ideal gases with their full entropy. There's no tunnelling, and equivalent paths count once. Diffusion and a molecule's landing in its adsorbed state are assumed to have no barrier. An atom joins or leaves a solid, with no barrier, as a bare adatom. On a flat face a lone one usually lies well above the solid, so the last ligand may leave more easily at a real step or island. A metal atom can also do so with one of the face's O, as at a kink, and in a further run with one halogen. Either can give etching, which may or may not be real. Where DFT's layers of a compound film's own elements, or of Al or Zn, gather into islands, atoms also pass straight between those and the solids, which can speed etching as well as growth, though a step's values are a lone adatom's. Other atoms first have to leave theirs.", "simulation": "Our own mean-field rate equations, with 15 sites a nm² and nothing fitted to measurements, ran from the clean face for up to 100 cycles. Residues can go on building up for thousands, so even a growth that isn't marked as still changing may later fall, or stop. By-products never return, one with a metal, Si or B but no C or H leaves no faster than its vapour pressure in that functional allows (where it isn't also a reactant, and the calculated solids and 100 Pa of O2 can make it up; RPBE's is often many powers of ten above the others', and can give false etching), and the face keeps its structure. In a cycle, residues stay on top and block the face, and a solid that their chemical potentials favour is only noted. The precursor was also run by itself, on the steps that all its cycles on this face share, and once more with its metal's carbides, nitrides, oxides and phosphides free to grow and one atomic layer of the film within reach. Any carbon of its own can also become graphite, with no barrier, in a third such run, and in no other. In those three its own O, and its N except on a nitride, are crowded as its other fragments are. No other solid has a surface of its own, so the model can miss the growth of an oxide that ends a real window. The cycles ended sooner only where they repeated exactly, or were very slow to integrate. Any others are marked as still changing if their deposit varied by over 5% plus 0.005 atoms a nm² in the last 30, unless they swing. A swing's mean can depend on the time steps. The metal and each calculated compound of the film's two elements can grow, with no barrier to nucleation or to mixing, though a bare metal atom reaches a compound only through its pure solid, and one atomic layer of the earlier film can react in each cycle, or in the whole of a reactant's run by itself. Many windows rest on that depth. Pt2Si3 is left out, as it's unstable to PtSi and Si at 300 °C in all four functionals. Si or B that nothing takes up stays adsorbed, so its dose limits itself by assumption. Bare foreign adatoms that are under 1e-20 a site name no solid, unless the face also holds islands of them, or bare carbon chains. A gas whose solids weren't calculated is assumed to have another halide's vapour pressure: PtCl2 takes PtI2's. In rev-vdW-DF2 at 300 °C, 37 pairs of one metal's like chlorides, bromides and iodides, of which at least one was under 100 Pa, differed by a mean 0.8 powers of ten (6% of the free energy of vaporisation), and Mo's and Rh's fluorides by up to 4.", "crowding": "A fragment's binding weakens as in DFT's layers of it, or of one with the same two or more atoms other than H, and steeply beyond the densest, which a small cell can make too sharp for a large ligand. Any other, and NH3, is raised by the layer's spreading pressure times its van der Waals footprint, and if it's volatile by at most its binding. Any attraction in DFT's layers is left out, unless single atoms gather into islands. A gas with a calculated vapour pressure counts as volatile above 1e-4 Pa, a sharp switch that can itself start or stop the growth. Only this cycle's own layers lend their curves, so another cycle on this face may crowd the same fragment differently. A molecule that may lie on top of the layer takes almost no room, so one that evaporates slowly can pile up past a layer. A metal complex's saddle is raised as its reactants are, and any other by the mean of its two sides. There are no hydrogen bonds between unlike species, so NH3 and H2O are hindered too much. In 5678 of our rev-vdW-DF2 calculations of a fragment or a saddle in a layer of another, made after this rule was chosen, the mean rise was 0.52 eV, and 0.80 eV by this rule, whose mean error was 0.50 eV (77% of the rises' mean size). 40% of those layers were of O, CO, Cl or F, and 75% on pure metals. A full layer can jam, since a step's products need their whole size in it, which can give a false lack of growth. Growth can be very sensitive to those sizes: making one residue 7% smaller cut one cycle's a hundredfold, and giving fragments that differ only in H their own sizes, in place of one, moved some onsets by over 200 K, in several functionals alike. The model also assumes that H crowds only H, that bare metal atoms crowd only each other, that a co-reactant's own O, N, halogen, Si, B, Al or Zn species crowd only each other (but for O beside a halide or oxide precursor), and that all the rest crowd each other. In DFT's layers those groups do crowd each other. The assumption stands in for a real layer's defects and for reactions on top of it, so the groups' amounts can add up to more than a real face holds. One further run has a single group. Where a layer was calculated in two cells, and its lone fragment binds more strongly in the wider one than in the narrower, that gain is left out, as is any smaller repulsion."}, "checks_against_measurements": ["This model missed our pass mark against published processes (70% of each outcome right, and temperatures within 50 K, better than guessing their median and 75% in order). So did an earlier version, whose cases guided its changes. It ran at its own doses, on flat faces, and is fitted to no case, but wasn't built blind to any. Growth counted, self-limited or not, at any temperature that the paper tried, unless one foreign solid stayed favoured. The figures are rev-vdW-DF2's. Its new cases are too few for a pass. Of 6 processes that grew the metal, it grew it in 3, but all of those are just old cases with one more dose. In 6 that grew an oxide or a nitride, it grew no metal, but nothing else either. For 7 precursors, its temperatures of decomposition were a mean 219 K from the published ones (42% of the absolute temperature; +162 K with its sign), or 120 K (23%; +40 K) if their carbon can become graphite, against 85 K for guessing their median. Many of the published ones are only upper bounds, and one is disputed. On the old cases, which are no test of the changes, it grew the metal in 19 of the 24 that did (RPBE in 4, and rev-vdW-DF2 in 2 if every adsorbate crowds every other), and wrongly in 3 of the 11 that didn't. It was off by 78 K (16%; +58 K) in 18 lowest reported temperatures of growth, against 47 K for guessing, and by 267 K (50%; +255 K) in 8 of decomposition, or 126 K (24%; +37 K) with graphite, against 86 K. Temperatures outside 50 to 650 °C count as those ends, and without graphite 9 of the 15 precursors didn't decompose below 650 °C. Most of the processes that grew the metal burn the ligands of Ru, Rh or Ir, and none confirms the model's growth from a chloride, or of a silicide or an aluminide.", "Against the tabulated enthalpies of 26 whole reactions of 12 precursors (halides, carbonyls and RuO₄), for each molecule of precursor, the mean absolute error was 1.57 eV (47% of the mean size) in rev-vdW-DF2, 1.59 (47%) in r²SCAN+rVV10, 1.94 (57%) in optB88-vdW and 1.76 (52%) in RPBE. Every one was too far uphill in every method, so the methods' spread doesn't show this error. VASP repeated three of them in all but RPBE, and was a further 0.05 to 0.36 eV uphill (2% to 13% of the error). In rev-vdW-DF2, 93 differences between them of over 0.3 eV (5.1 on average) were 15% off, and 95% had the right sign. So rev-vdW-DF2 missed our pass mark (0.5 eV and 15%). For 3 that burn two precursors' ligands, the mean absolute error was 5.53 eV (8.9% of the mean size) in rev-vdW-DF2, 4.46 (7.1%) in r²SCAN+rVV10, 5.67 (9.1%) in optB88-vdW and 4.88 (7.8%) in RPBE. So rev-vdW-DF2 missed our pass mark (the same).", "Against 15 barriers of small molecules on Ru, Rh, Ir and NiAl, derived from measurements (three are those of functionals that match molecular beams, one of them RPBE), the mean absolute error was 0.41 eV (46% of the mean size) in rev-vdW-DF2, 0.50 (55%) in r²SCAN+rVV10, 0.35 (39%) in optB88-vdW and 0.16 (18%) in RPBE. On average rev-vdW-DF2 put the 7 from the gas 0.56 eV (77%) too low, the 5 splittings on the surface 0.29 eV (31%) too low and the 3 recombinations 0.28 eV (22%) too high. In rev-vdW-DF2, 29 differences between them of over 0.2 eV (0.87 on average) were 58% off, and 86% had the right sign. So rev-vdW-DF2 missed our pass mark (0.2 eV and 25%, with differences under 50% off and 85% right in sign). RPBE met it. Trends between faces are barely tested. No measured case had a halogen, a precursor or a large ligand, or was on Mo or a silicide.", "Against 9 binding energies of H, O and small molecules on Ru, Rh and Ir, derived from measurements, the mean absolute error was 0.33 eV (29% of the mean size) in rev-vdW-DF2, 0.49 (43%) in r²SCAN+rVV10, 0.33 (29%) in optB88-vdW and 0.29 (25%) in RPBE. In rev-vdW-DF2, all of them were too strong. RPBE's error is mostly that of NH₃ and two alkanes, which it binds too weakly or not at all. In rev-vdW-DF2, 7 differences between them of over 0.2 eV (0.61 on average) were 25% off, and 100% had the right sign. So rev-vdW-DF2 missed our pass mark (0.2 eV and 25%, with differences under 50% off and 85% right in sign). Trends between faces are barely tested. No measured case had a halogen, a precursor or a large ligand, or was on Mo or a compound."], "this_network": {"fragments": 83, "steps": {"with a saddle": 113, "with no saddle on their lowest proposed path": 4, "with an estimated top": 2, "dropped, since a fragment of theirs falls apart by itself": 2}, "layers": 17}, "how_steps_are_given": "Each functional's list is the reaction energy and the barrier (electronic, in eV), and log10 of the rate constant per second at 200, 300 and 400 °C. All are for the bare face, and count from reactants that lie apart, so crowding changes them. A rate is the constant times each reactant's coverage, and a landing's is for one site at its dose's pressure. The bonds and the prefactor are rev-vdW-DF2's, and the prefactor goes with the electronic barrier at 300 °C. The lists of fastest steps rank only scissions, chosen transfers and desorption, and not additions or most other reverse steps, which may be faster.", "cycle": {"simulation": "rev-vdW-DF2's at 375 °C", "outcome": "self-limited growth, off the film's composition", "its last cycle's balance for each Pt atom, to two figures, without traces but with side reactions, which an endless supply of gas can make huge": "Pt(acac)2(g) + 0.091 SiHCl3(g) + 1.1 H2(g) → 0.032 Pt2Si(s) + 0.058 Pt3Si(s) + 0.76 Pt(s) + 1.5 CH3C(O)CHCCH2(g) + 0.44 CH2CCHCCH(g) + 0.27 HCl(g) + 2.5 H2O(g)", "route": "One closed route along that cycle's net flows, for one unit of Pt. Others run beside it, so its net reaction needn't be the balance. On balance this route takes up no SiHCl3.", "net": {"reaction": "Pt(acac)2(g) + H2(g) → Pt(s) + 2 CH3C(O)CHCCH2(g) + 2 H2O(g)", "electronic energy, and free energy at 200, 300 and 400 °C with each gas at 1 bar, in eV": {"rev-vdW-DF2": [2.29, 0.2, -0.22, -0.63], "r²SCAN+rVV10": [2.49, 0.39, -0.03, -0.44], "optB88-vdW": [2.39, 0.29, -0.13, -0.54], "RPBE": [1.75, -0.34, -0.76, -1.17]}, "agreement": "The functionals agree on the sign at 300 °C, where they differ by up to 0.73 eV, or 256% of its mean size.", "by_other_methods": {"about": "Enthalpy at 298 K, partly from measurement. The gases and the solid's free atoms are in each method, in Gaussians, with rev-vdW-DF2's vibrations. The atoms condense by their elements' measured enthalpies of sublimation (CRC Handbook, 2000), and a compound forms from its elements in rev-vdW-DF2. It has no spin–orbit coupling, whose lowering of a heavy atom would put deposition further downhill. No rate or simulation uses it. Against the tabulated enthalpies of 12 reductions of gaseous halides and oxides by H₂, the mean absolute error was 0.46 eV (20% of the mean size) in ωB97M-V, 0.55 (23%) in ωB97M(2) and 0.35 (15%) in CCSD(T). So ωB97M-V missed our pass mark (0.5 eV and 15%). On the 26 reactions by which the slabs' methods were checked, the mean absolute error was 0.72 eV (21% of the mean size) in ωB97M-V, 0.85 (25%) in ωB97M(2) and 0.32 (9.4%) in CCSD(T). On the 3 that burn ligands, the mean absolute error was 1.68 eV (2.7% of the mean size) in ωB97M-V, 1.68 (2.7%) in ωB97M(2) and 0.32 (2.1%) in CCSD(T) (on the 1 that gave a value). No scored case had Rh or Ir.", "enthalpy_at_25_°C_eV": {"CCSD(T)": 1.67, "ωB97M-V": 1.5, "ωB97M(2)": 2.03}}}, "doses": [{"dose": "Pt(acac)2", "sum": "Pt(acac)2(g) → Pt(s) + 2 CH2C(O)CHC(CH2)O* + 2 H2(g)", "steps": [{"step": "Pt(acac)2(g) → Pt(acac)2*", "rev-vdW-DF2": [-2.11, 0.0, 3.6, 3.6, 3.5], "r²SCAN+rVV10": [-2.62, 0.0, 3.6, 3.6, 3.5], "optB88-vdW": [-2.31, 0.0, 3.6, 3.6, 3.5], "RPBE": [-0.41, 0.0, 2.7, 2.1, 1.7]}, {"step": "Pt(acac)2* → Pt(acac)* + acac*", "note": "Its top is the highest of several saddles.", "rev-vdW-DF2": [-3.31, 0.2, 9.6, 9.9, 10.1], "r²SCAN+rVV10": [-3.7, 0.18, 9.8, 10.1, 10.3], "optB88-vdW": [-3.17, 0.3, 8.6, 9.1, 9.4], "RPBE": [-2.72, 0.82, 3.0, 4.5, 5.5], "bonds_at_the_saddle": "Pt–O 2.01 Å", "log10_prefactor": 11.7}, {"step": "Pt(acac)* → Pt* + acac*", "rev-vdW-DF2": [0.43, 0.53, 7.5, 8.5, 9.2], "r²SCAN+rVV10": [0.45, 0.6, 6.8, 7.9, 8.7], "optB88-vdW": [0.39, 0.48, 8.0, 8.9, 9.6], "RPBE": [0.25, 0.52, 7.6, 8.6, 9.3], "bonds_at_the_saddle": "Pt–C 2.99 Å", "log10_prefactor": 13.2}, {"step": "acac* → CH3C(O)CHC(CH2)O* + H*", "times": "2", "rev-vdW-DF2": [-0.62, 0.39, 8.8, 9.3, 9.7], "r²SCAN+rVV10": [-0.81, 0.37, 9.1, 9.5, 9.9], "optB88-vdW": [-0.57, 0.42, 8.5, 9.1, 9.5], "RPBE": [-0.26, 0.7, 5.5, 6.6, 7.4], "bonds_at_the_saddle": "C–H 1.44 Å", "log10_prefactor": 12.8}, {"step": "CH3C(O)CHC(CH2)O* → CH2C(O)CHC(CH2)O* + H*", "times": "2", "rev-vdW-DF2": [-0.31, 0.65, 6.3, 7.3, 8.0], "r²SCAN+rVV10": [-0.47, 0.66, 6.2, 7.3, 8.0], "optB88-vdW": [-0.3, 0.67, 6.1, 7.2, 7.9], "RPBE": [-0.14, 0.8, 4.7, 6.0, 6.9], "bonds_at_the_saddle": "C–H 1.91 Å", "log10_prefactor": 13.0}, {"step": "2 H* → H2*", "times": "2", "rev-vdW-DF2": [1.66, -3.5, -0.6, 1.4], "r²SCAN+rVV10": [1.59, 1.9, -6.1, -2.7, -0.3], "optB88-vdW": [1.2, 1.7, -4.0, -1.0, 1.1], "RPBE": [1.2, 1.7, -3.9, -0.9, 1.2], "bonds_at_the_saddle": "H–H 0.98 Å", "log10_prefactor": 14.0}, {"step": "H2* → H2(g)", "times": "2", "rev-vdW-DF2": [0.05, 0.05, 11.8, 11.7, 11.6], "r²SCAN+rVV10": [0.05, 0.05, 11.8, 11.8, 11.7], "optB88-vdW": [0.07, 0.07, 11.6, 11.5, 11.5], "RPBE": [-0.01, 0.0, 12.4, 12.3, 12.1], "log10_prefactor": 12.2}, {"step": "Pt* → Pt(s)", "reaction_energy_eV": {"rev-vdW-DF2": -0.51, "r²SCAN+rVV10": -0.51, "optB88-vdW": -0.49, "RPBE": -0.42}}]}, {"dose": "H2", "sum": "2 CH2C(O)CHC(CH2)O* + 3 H2(g) → 2 CH3C(O)CHCCH2(g) + 2 H2O(g)", "steps": [{"step": "H2(g) → H2*", "times": "3", "rev-vdW-DF2": [-0.05, 0.0, 5.8, 5.7, 5.7], "r²SCAN+rVV10": [-0.05, 0.0, 5.8, 5.7, 5.7], "optB88-vdW": [-0.07, 0.0, 5.8, 5.7, 5.7], "RPBE": [0.01, 0.01, 5.8, 5.7, 5.7]}, {"step": "H2* → 2 H*", "times": "3", "rev-vdW-DF2": [0.43, 6.1, 6.7, 7.1], "r²SCAN+rVV10": [-1.59, 0.31, 7.4, 7.8, 8.0], "optB88-vdW": [-1.2, 0.5, 5.3, 6.1, 6.6], "RPBE": [-1.2, 0.5, 5.4, 6.1, 6.6], "bonds_at_the_saddle": "H–H 0.98 Å", "log10_prefactor": 10.5}, {"step": "CH2C(O)CHC(CH2)O* + H* → CH3C(O)CHC(CH2)O*", "times": "2", "rev-vdW-DF2": [0.31, 0.96, 3.0, 4.7, 5.9], "r²SCAN+rVV10": [0.47, 1.13, 1.2, 3.3, 4.7], "optB88-vdW": [0.3, 0.97, 2.9, 4.6, 5.9], "RPBE": [0.14, 0.94, 3.2, 4.9, 6.1], "bonds_at_the_saddle": "C–H 1.91 Å", "log10_prefactor": 13.2}, {"step": "CH3C(O)CHC(CH2)O* → CH3C(O)CHCCH2* + O*", "times": "2", "rev-vdW-DF2": [0.16, 1.34, -0.2, 2.3, 4.0], "r²SCAN+rVV10": [0.13, 1.38, -0.6, 2.0, 3.7], "optB88-vdW": [0.03, 1.33, 0.0, 2.5, 4.2], "RPBE": [-0.22, 1.09, 2.5, 4.5, 5.9], "bonds_at_the_saddle": "C–O 2.31 Å", "log10_prefactor": 14.1}, {"step": "CH3C(O)CHCCH2* → CH3C(O)CHCCH2(g)", "times": "2", "rev-vdW-DF2": [3.31, 3.31, -14.2, -8.3, -4.1], "r²SCAN+rVV10": [3.77, 3.77, -19.2, -12.4, -7.6], "optB88-vdW": [3.33, 3.33, -14.5, -8.5, -4.3], "RPBE": [2.27, 2.27, -3.2, 0.8, 3.6], "log10_prefactor": 20.8}, {"step": "H* + O* → OH*", "times": "2", "rev-vdW-DF2": [-0.42, 1.13, 1.7, 3.7, 5.2], "r²SCAN+rVV10": [-0.37, 1.33, -0.3, 2.0, 3.7], "optB88-vdW": [-0.32, 1.24, 0.6, 2.8, 4.4], "RPBE": [-0.47, 1.14, 1.7, 3.7, 5.1], "bonds_at_the_saddle": "O–H 1.67 Å", "log10_prefactor": 13.7}, {"step": "OH* + H* → H2O*", "times": "2", "rev-vdW-DF2": [1.58, 1.87, -7.1, -3.7, -1.3], "r²SCAN+rVV10": [1.81, 2.12, -9.7, -5.8, -3.1], "optB88-vdW": [1.65, 1.97, -8.1, -4.5, -2.0], "RPBE": [1.65, 2.0, -8.4, -4.8, -2.2], "bonds_at_the_saddle": "O–H 1.25 Å", "log10_prefactor": 12.8}, {"step": "H2O* → H2O(g)", "times": "2", "rev-vdW-DF2": [0.53, 0.53, 10.4, 11.2, 11.7], "r²SCAN+rVV10": [0.71, 0.71, 8.5, 9.7, 10.4], "optB88-vdW": [0.5, 0.5, 10.7, 11.5, 12.0], "RPBE": [0.16, 0.16, 13.0, 13.1, 13.1], "log10_prefactor": 15.9}]}]}, "competing_reactions": {"fastest_steps_of_each_reactant_and_ligand": {"Pt(acac)2*": [{"step": "Pt(acac)2* → Pt(acac)* + acac*", "values": "as above"}, {"step": "Pt(acac)2* → Pt(CH3C(O)CHC(CH2)O)(acac)* + H*", "rev-vdW-DF2": [-2.68, 0.94, 2.6, 4.0, 5.0], "r²SCAN+rVV10": [-3.15, 0.92, 2.8, 4.2, 5.2], "optB88-vdW": [-2.63, 1.07, 1.3, 2.9, 4.1], "RPBE": [-2.43, 1.63, -4.7, -2.0, -0.1], "bonds_at_the_saddle": "C–H 1.59 Å", "log10_prefactor": 12.3}, {"step": "Pt(acac)2* + H* → Pt(acac)* + Hacac*", "note": "Its top is the highest of several saddles.", "rev-vdW-DF2": [-2.72, -1.0, 1.2, 2.7], "r²SCAN+rVV10": [-2.95, 1.38, -2.6, -0.2, 1.6], "optB88-vdW": [-2.54, 1.33, -2.1, 0.3, 1.9], "RPBE": [-2.01, 1.97, -8.9, -5.3, -2.8], "bonds_at_the_saddle": "Pt–O 2.03 Å, O–H 2.60 Å", "log10_prefactor": 12.0}, {"step": "Pt(acac)2* → Pt(acac)2(g)", "rev-vdW-DF2": [2.11, 2.11, -4.2, -0.4, 2.3], "r²SCAN+rVV10": [2.62, 2.62, -9.6, -4.8, -1.5], "optB88-vdW": [2.31, 2.31, -6.3, -2.1, 0.8], "RPBE": [0.41, 0.41, 13.0, 13.1, 13.1], "log10_prefactor": 18.2}], "SiHCl3*": [{"step": "SiHCl3* → SiHCl3(g)", "rev-vdW-DF2": [0.37, 0.37, 12.6, 13.0, 13.1], "r²SCAN+rVV10": [0.42, 0.42, 12.1, 12.6, 13.0], "optB88-vdW": [0.49, 0.49, 11.3, 12.0, 12.5], "RPBE": [-0.23, 0.0, 13.0, 13.1, 13.1], "log10_prefactor": 16.3}, {"step": "SiHCl3* → SiCl3* + H*", "rev-vdW-DF2": [-1.34, 0.31, 9.5, 9.9, 10.2], "r²SCAN+rVV10": [-1.62, 0.29, 9.6, 10.0, 10.3], "optB88-vdW": [-1.28, 0.38, 8.7, 9.2, 9.7], "RPBE": [-1.25, 0.34, 9.1, 9.6, 10.0], "bonds_at_the_saddle": "Si–H 1.63 Å", "log10_prefactor": 12.6}, {"step": "SiHCl3* → SiHCl2* + Cl*", "rev-vdW-DF2": [-1.38, 0.47, 7.3, 8.2, 8.8], "r²SCAN+rVV10": [-1.63, 0.49, 7.1, 8.0, 8.7], "optB88-vdW": [-1.32, 0.49, 7.1, 8.1, 8.7], "RPBE": [-1.29, 0.69, 5.0, 6.3, 7.2], "bonds_at_the_saddle": "Si–Cl 2.13 Å", "log10_prefactor": 12.4}], "H2*": [{"step": "H2* → H2(g)", "values": "as above"}, {"step": "H2* → 2 H*", "values": "as above"}], "acac*": [{"step": "acac* → CH3C(O)CHC(CH2)O* + H*", "values": "as above"}]}, "the_precursor_alone": {"about": "One dose and purge of the precursor on the clean face at 400 °C, in rev-vdW-DF2's simulation.", "gases_given_off_less_taken_up_per_nm2": {"H2(g)": 3.3, "Pt(acac)2(g)": -1.7, "CH3C(O)CHCCH2(g)": 1.4, "CH2CCHCCH(g)": 0.72, "CH2CHCHCCH2(g)": 0.052, "H2O(g)": 0.0069}, "left_on_each_nm2": {"O*": 3.7, "CH2C(O)CHC(CH2)O*": 0.83, "CHCCHCCH*": 0.4, "H*": 0.21, "OH*": 0.21, "CH2CCHCCH*": 0.079}, "one_of_its_routes": "5 PtSi(s) + Pt(acac)2(g) → Pt6Si5(s) + 2 CH3C(O)CHCCH2(g) + H2(g) + 2 O*", "steps": [{"step": "Pt(acac)2(g) → Pt(acac)2*", "values": "as above"}, {"step": "Pt(acac)2* → Pt(acac)* + acac*", "values": "as above"}, {"step": "Pt(acac)* → Pt* + acac*", "values": "as above"}, {"step": "acac* → CH3C(O)CHC(CH2)O* + H*", "times": "2", "values": "as above"}, {"step": "CH3C(O)CHC(CH2)O* → CH3C(O)CHCCH2* + O*", "times": "2", "values": "as above"}, {"step": "CH3C(O)CHCCH2* → CH3C(O)CHCCH2(g)", "times": "2", "values": "as above"}, {"step": "2 H* → H2*", "values": "as above"}, {"step": "H2* → H2(g)", "values": "as above"}, {"step": "Pt* → Pt(s)", "values": "as above"}, {"step": "6 PtSi(s) → Pt6Si5(s) + Si*", "reaction_energy_eV": {"rev-vdW-DF2": 0.8, "r²SCAN+rVV10": 0.7, "optB88-vdW": 0.73, "RPBE": 0.7}}, {"step": "Pt(s) + Si* → PtSi(s)", "reaction_energy_eV": {"rev-vdW-DF2": -1.54, "r²SCAN+rVV10": -1.6, "optB88-vdW": -1.52, "RPBE": -1.53}}]}, "by_thermodynamics": {"about": "Each reactant's most favourable overall reaction by itself or with the film, whatever its rate, among the calculated solids and this network's gases, by rev-vdW-DF2's free energy at 300 °C.", "Pt(acac)2": {"reaction": "5 PtSi(s) + Pt(acac)2(g) → 3 Pt2Si(s) + 2 SiO2(s) + 13/2 C(s) + 7/2 CH4(g)", "electronic energy, and free energy at 200, 300 and 400 °C with each gas at 1 bar, in eV": {"rev-vdW-DF2": [-13.15, -14.18, -14.36, -14.52], "r²SCAN+rVV10": [-14.5, -15.54, -15.71, -15.87], "optB88-vdW": [-13.81, -14.85, -15.02, -15.18], "RPBE": [-11.57, -12.6, -12.78, -12.94]}, "agreement": "The functionals agree on the sign at 300 °C, where they differ by up to 2.93 eV, or 20% of its mean size."}, "SiHCl3": {"reaction": "SiHCl3(g) → 1/4 Si(s) + 3/4 SiCl4(g) + 1/2 H2(g)", "electronic energy, and free energy at 200, 300 and 400 °C with each gas at 1 bar, in eV": {"rev-vdW-DF2": [-0.01, -0.08, -0.09, -0.1], "r²SCAN+rVV10": [0.0, -0.07, -0.08, -0.09], "optB88-vdW": [0.0, -0.06, -0.07, -0.09], "RPBE": [0.08, 0.01, 0.0, -0.01]}, "agreement": "The functionals disagree on the sign at 300 °C, where they differ by up to 0.09 eV."}, "H2": "none"}, "decomposition_in_the_gas": {"method": "Single points in Gaussian bases in our DFT code, on PBE0-D3(BJ) structures, for the single steps that a search with the learned potential OrbMol-v2 found likeliest. Saddles have transition-state theory's rates, and bonds that break without one a ceiling, from rejoining at every collision. The rates are for 10 Pa of the vapour in 100 Pa of N2, and are forward ones alone, so less is lost where the products rejoin. Surfaces, chains and routes of several steps aren't counted, and can be far faster. Against 5 measured rates of silanes' and aluminium alkyls' eliminations at high pressure, the rates were off by a mean factor of 18.1 in ωB97M-V, 19.8 in PBE0-D3(BJ) and 86.0 in r²SCAN-D4. As free-energy barriers, in ωB97M-V, 8 differences between them of over 0.2 eV (0.68 on average) were 29% off, and 100% had the right sign. So ωB97M-V missed our pass mark (tenfold, with differences under 50% off and 85% right in sign). No transition metal's rate was checked, nor the slowing at low pressure. These rates aren't in the simulation.", "Pt(acac)2": {"fastest_at_400_°C": "Pt(acac)2 → Pt(acac)(CH3) + CH3C(O)CHCO", "log10 of a ceiling on the calculated channels' forward rate per second at 200, 300 and 400 °C": {"ωB97M-V": [-11.1, -5.2, -1.1], "PBE0-D3(BJ)": [-12.0, -6.0, -1.7], "r²SCAN-D4": [-11.6, -5.7, -1.6], "ωB97M(2)": [-12.4, -6.3, -2.0], "CCSD(T)": [-11.7, -5.7, -1.5]}}, "SiHCl3": {"fastest_at_400_°C": "SiHCl3 → SiCl2 + HCl", "log10 of the calculated channels' forward rate per second at 200, 300 and 400 °C": {"ωB97M-V": [-18.0, -12.5, -8.6], "PBE0-D3(BJ)": [-16.2, -11.0, -7.4], "r²SCAN-D4": [-15.6, -10.5, -7.0], "ωB97M(2)": [-18.8, -13.1, -9.2], "CCSD(T)": [-18.4, -12.8, -8.9]}}, "H2": {"fastest_at_400_°C": "H2 → 2 H", "log10 of a ceiling on the calculated channels' forward rate per second at 200, 300 and 400 °C": {"ωB97M-V": [-39.8, -31.6, -25.8], "PBE0-D3(BJ)": [-38.0, -30.1, -24.5], "r²SCAN-D4": [-39.4, -31.3, -25.6], "ωB97M(2)": [-39.8, -31.6, -25.8], "CCSD(T)": [-40.2, -31.9, -26.1]}}}}, "simulated_growth": {"about": "Simulated every 25 °C. Growth is the metal's atoms a nm² in the last cycle, and counts from 0.15. It's unlimited, as in chemical vapour deposition, if it's over 30 or if a dose of the precursor by itself still deposits over a quarter as much after 200 to 1,900 s of it, on the shared steps, which lack any traps or routes that this cycle's add. That deposit may then still be changing, by tenfold or more. What one reactant deposits otherwise is named at about that share, and etching is a net loss of the metal. Such rates assume an endless supply of gas. Self-limited growth needn't be saturated, since the cycle may clear the residues that stop a reactant by itself. A window is where growth is self-limited, the metal's share of the deposit is within 9 at.% of the film's, the precursor doesn't go on depositing with its residues, and no foreign solid is named. One is named only if it's favoured at the end of every dose (in unlimited growth, of the precursor's), among the elements and the incomplete set of compounds, nearly all binary, that were calculated. The face also has to hold over one atom a nm² of each of its foreign elements, even if only in whole ligands, so a solid may be favoured within a window too. Of several, the one that gains most for each of its atoms is named, though another may be more stable. All four functionals put every checked deposition from a halide, a carbonyl or RuO4 too far uphill, by about half of its enthalpy's mean size, so a lack of growth, or etching, may be false even where they agree.", "doubt": "The precursor's carbon has no sink in the model's main runs, so any that stays shuts the face, and limits the growth by assumption. A lack of deposition by the precursor alone, or a window's upper end, is therefore no sign that it's stable. In the other limit, if its carbon can also become graphite with no barrier, which may be too easy, the precursor alone still stops up to 650 °C in rev-vdW-DF2. Other residues, or fragments that don't reach bare C, can still shut the face, so that is no sign of stability either. At 300 °C in rev-vdW-DF2, where no growth is given, Pt starts to deposit within 200 more cycles, though perhaps not as the pure film. A functional was run so long at one temperature at most, so growth may start late at others too. Near or below the simulated amounts of Pt* and O*, DFT's layers rebuild the face or react, so their saturation is unsure, and a real face may go on reacting.", "rev-vdW-DF2": {"outcomes": {"50 to 300 °C": "no growth of PtSi, with solid SiO2 favoured", "325 to 350 °C": "self-limited growth, off the film's composition, with solid SiO2 favoured", "375 to 650 °C": "self-limited growth, off the film's composition"}, "°C": [100, 150, 200, 250, 300, 350, 400], "Pt in a cycle": [0, 0, 0, 0.031, 0.015, 0.45, 0.69], "Si in a cycle": [0, 0, 0, 0, 0.0068, 0.021, 0.13], "Pt from the precursor alone, with no sink for its carbon": [0, 0, 0, 0, 0, 0, 0], "Pt from the precursor alone, if its residues can form solids, and its carbon graphite, with no barrier": [0, 0, 0, 0, 0, 0, 0], "still_changing_in_the_last_cycle": "275 °C", "earlier_cycles_that_did_grow_where_the_last_doesn't,_if_ten_or_more": {"300 °C": 36}, "C left in broken ligands by its first dose": [14, 14, 13, 13, 13, 11, 6.7], "at_300_°C_where_the_cycles_give_no_growth": {"left_on_each_nm2": {"Pt*": 10, "Cl*": 5.1, "O*": 2.9, "OH*": 2.8}, "Pt in a cycle, as the mean of the last 20 of 200 more": 0.17, "most_limiting_step": "None was confirmed. Making Cl* + H* → HCl* ten times faster both ways raises the growth a few cycles later from 0.015 to 0.044, the most of 25 tried that pile up no residue, but that gain fades. Over the last 20 of 200 more cycles the mean growth is 0.17 with that haste, and 0.17 without. No other step was followed so long."}}, "r²SCAN+rVV10": {"outcomes": {"50 to 325 °C": "no growth of PtSi, with solid SiO2 favoured", "350 to 400 °C": "self-limited growth, off the film's composition, with solid SiO2 favoured", "425 to 650 °C": "self-limited growth, off the film's composition"}, "°C": [100, 150, 200, 250, 300, 350, 400], "Pt in a cycle": [0, 0, 0, 0.011, 0.019, 0.18, 0.61], "Si in a cycle": [0, 0, 0, 0, 0, 0, 0.012], "Pt from the precursor alone, with no sink for its carbon": [0, 0, 0, 0, 0, 0, 0], "Pt from the precursor alone, if its residues can form solids, and its carbon graphite, with no barrier": [0, 0, 0, 0, 0, 0, 0], "still_changing_in_the_last_cycle": "350 and 575 °C", "earlier_cycles_that_did_grow_where_the_last_doesn't,_if_ten_or_more": {"325 °C": 16}, "C left in broken ligands by its first dose": [19, 17, 16, 15, 14, 14, 11], "at_325_°C_where_the_cycles_give_no_growth": {"left_on_each_nm2": {"O*": 8.9, "Cl*": 5.1, "H*": 5.0, "Pt*": 2.3}, "most_limiting_step": "None was confirmed. Making Cl* + H* → HCl* ten times faster both ways raises the growth a few cycles later from 0.0039 to 0.01, the most of 19 tried that pile up no residue, but that gain fades. Over the last 20 of 200 more cycles the mean growth is 0.016 with that haste, and 0.062 without. No other step was followed so long."}}, "optB88-vdW": {"outcomes": {"50 to 425 °C": "no growth of PtSi, with solid SiO2 favoured", "450 to 625 °C": "self-limited growth, off the film's composition, with solid SiO2 favoured", "650 °C": "self-limited growth, off the film's composition"}, "°C": [100, 150, 200, 250, 300, 350, 400], "Pt in a cycle": [0, 0, 0, 0.0053, 0, 0.013, 0.068], "Si in a cycle": [0, 0, 0, 0, 0, 0, 0.034], "Pt from the precursor alone, with no sink for its carbon": [0, 0, 0, 0, 0, 0, 0], "Pt from the precursor alone, if its residues can form solids, and its carbon graphite, with no barrier": [0, 0, 0, 0, 0, 0, 0], "still_changing_in_the_last_cycle": "275 and 375 °C", "C left in broken ligands by its first dose": [19, 17, 16, 14, 13, 10, 5.0], "at_400_°C_where_the_cycles_give_no_growth": {"left_on_each_nm2": {"O*": 7.7, "Cl*": 4.9, "H*": 0.12}, "most_limiting_step": "OH* + H* → H2O*, in the dose and purge of H2. Its barrier on the bare face is 1.97 eV. Made ten times faster both ways, it raises the growth a few cycles later from 0.068 to 0.13, the most of 18 tried that pile up no residue. Over the last 20 of 200 more cycles the mean growth is 0.51 with that haste, and 0.068 without."}}, "RPBE": {"outcomes": {"50 to 650 °C": "no growth of PtSi"}, "°C": [100, 150, 200, 250, 300, 350, 400], "Pt in a cycle": [0, 0, 0, 0, 0, 0, 0], "Si in a cycle": [0, 0, 0, 0, 0, 0, 0], "Pt from the precursor alone, with no sink for its carbon": [0, 0, 0, 0, 0, 0, 0], "Pt from the precursor alone, if its residues can form solids, and its carbon graphite, with no barrier": [0, 0, 0, 0, 0, 0, 0], "C left in broken ligands by its first dose": [0, 0, 0, 0, 0, 0, 0], "at_400_°C_where_the_cycles_give_no_growth": {"left_on_each_nm2": {"Cl*": 1.7, "Si*": 0.26, "H*": 0.1}, "most_limiting_step": "Pt(acac)2* → Pt(acac)* + acac*, in the dose and purge of Pt(acac)2. Its barrier on the bare face is 0.82 eV. Made ten times faster both ways, it raises the growth a few cycles later from 3.1e-05 to 0.00031, the most of 25 tried that pile up no residue. Over the last 20 of 200 more cycles the mean growth is 0.0003 with that haste, and 3.1e-05 without."}}, "rev-vdW-DF2, if every adsorbate crowds every other": {"50 to 450 °C": "no growth of PtSi, with solid SiO2 favoured", "475 to 525 °C": "self-limited growth, off the film's composition, with solid SiO2 favoured", "550 to 650 °C": "self-limited growth, off the film's composition"}, "rev-vdW-DF2, if a metal atom can join or leave the film with one halogen, as at a kink": {"50 to 300 °C": "no growth of PtSi, with solid SiO2 favoured", "325 to 350 °C": "self-limited growth, off the film's composition, with solid SiO2 favoured", "375 to 650 °C": "self-limited growth, off the film's composition"}}, "one_simulated_cycle": {"about": "Cycle 100 of rev-vdW-DF2's simulation at 375 °C, on each nm². Only the largest amounts are given.", "doses": [{"dose": "Pt(acac)2", "gases_given_off_less_taken_up": {"H2(g)": 1.7, "Pt(acac)2(g)": -0.53, "CH3C(O)CHCCH2(g)": 0.24, "CH2CCHCCH(g)": 0.046, "H2O(g)": 0.013}, "left_after_its_purge": {"Pt*": 13, "O*": 5.0, "Cl*": 5.0, "CH2C(O)CHC(CH2)O*": 0.76, "H*": 0.16, "OH*": 0.15}, "change_in_solids": {"Pt(s)": 0.53}}, {"dose": "SiHCl3", "gases_given_off_less_taken_up": {"H2(g)": 0.15, "CH2CCHCCH(g)": 0.063, "HCl(g)": 0.05, "SiHCl3(g)": -0.048, "CH3C(O)CHCCH2(g)": 0.019}, "left_after_its_purge": {"Pt*": 13, "O*": 5.4, "Cl*": 5.1, "CH2C(O)CHC(CH2)O*": 0.59, "CHCCHCCH*": 0.11, "OH*": 0.11}, "change_in_solids": {"Pt(s)": -0.082, "Pt2Si(s)": 0.061}}, {"dose": "H2", "gases_given_off_less_taken_up": {"H2(g)": -2.4, "H2O(g)": 1.3, "CH3C(O)CHCCH2(g)": 0.55, "CH2CCHCCH(g)": 0.12, "HCl(g)": 0.092, "CH2CHCHCCH2(g)": 0.013}, "left_after_its_purge": {"Pt*": 13, "Cl*": 5.0, "O*": 3.5, "OH*": 1.4, "H*": 0.39}, "change_in_solids": {"Pt3Si(s)": 0.04, "Pt2Si(s)": -0.04, "Pt(s)": -0.04}}]}, "simulated_window_up_to_400_°C": {"rev-vdW-DF2": "none", "r²SCAN+rVV10": "none", "optB88-vdW": "none", "RPBE": "none", "agreement": "No functional has one.", "rev-vdW-DF2, if every adsorbate crowds every other": "none", "rev-vdW-DF2, if a metal atom can join or leave the film with one halogen, as at a kink": "none", "self-limited growth, without the window's other conditions": {"rev-vdW-DF2": "325 to 400 °C", "r²SCAN+rVV10": "350 to 400 °C", "optB88-vdW": "none", "RPBE": "none"}}}